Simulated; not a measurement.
{"formula": "BaNiIn4", "space_group": "Pmma", "property": "relaxed structure and formation energy", "method": {"name": "r²SCAN", "program": "dft", "known_error": "On alloys and other crystals with few anions or none in our tests, it missed measured formation enthalpies by 0.05 eV per atom and volumes by 1.5% on average. Its competing phases and elements may have used any of our builds. Put on one zero, their energies agreed within 0.13 meV per atom in nine of ten, but about one magnetic run in fifty ended in another state."}, "notes": ["A learned potential took the relaxation's first steps, and DFT finished it. No distortion of lower symmetry was looked for, except any that an order of spins or orbitals brings, so the crystal may be unstable against one.", "The hull is built from a list of measured and predicted phases of these elements, in the same method. Most of those were relaxed by a learned potential and then loosely by DFT, which in a few left the potential's cell as it was.", "In our tests the cohesive energies of 22 transition metals missed by 0.4 eV per atom on average, and a compound carries its elements' errors in proportion.", "The states at the Fermi level are averaged over about 0.1 eV.", "A label such as In1 counts that element's sites, in the structure's order.", "The formation energy is relative to bcc Ba, ferromagnetic fcc Ni and tetragonal In."], "structure": {"cell": {"a": 8.546, "b": 4.331, "c": 8.285}, "sites": [["Ba", "2e", 0.25, 0, 0.4069], ["Ni", "2e", 0.25, 0, 0.8368], ["In", "2a", 0, 0, 0], ["In", "2f", 0.25, 0.5, 0.0627], ["In", "4j", 0.0725, 0.5, 0.7238]], "relaxed_in": "r²SCAN", "before_relaxation": {"source": "a calculated one from the Alexandria database", "space_group": "Pmma", "cell": {"a": 8.706, "b": 4.357, "c": 8.349}, "sites": [["Ba", "2e", 0.25, 0, 0.404], ["Ni", "2e", 0.25, 0, 0.8362], ["In", "2a", 0, 0, 0], ["In", "2f", 0.25, 0.5, 0.0625], ["In", "4j", 0.0724, 0.5, 0.7191]]}}, "values": {"formation_energy_eV_per_atom": -0.386, "energy_above_hull_meV_per_atom": 66, "cohesive_energy_eV_per_atom": 3.1, "band_gap_eV": 0.0, "states_at_fermi_level_per_eV_per_atom": 0.34, "unenhanced_sommerfeld_coefficient_mJ_per_K2_per_mol_of_atoms": 0.8, "density_g_per_cm3": 7.1, "volume_Å3_per_atom": 25.56, "magnetic_order": "none", "dimensions_of_bonding": 3, "is_polar": false, "nearest_neighbours_Å": {"Ni–In": 2.53, "Ba–Ni": 3.56}, "neighbours": {"Ba": "1 Ni at 3.56 Å, 12 In at 3.58 to 3.99 Å and 2 Ba at 4.33 Å", "Ni": "8 In (2 at 2.53, 4 at 2.80 and 2 at 2.86 Å) and 1 Ba at 3.56 Å", "In1": "2 Ni at 2.53 Å (180° apart), 8 In (4 at 3.09 and 4 at 3.21 Å) and 2 Ba at 3.99 Å", "In2": "2 Ni at 2.86 Å, 8 In (4 at 3.09, 2 at 3.19 and 2 at 3.27 Å) and 2 Ba at 3.58 Å [distorted cuboctahedron]", "In3": "2 Ni at 2.80 Å, 5 In at 3.03 to 3.27 Å and 4 Ba (2 at 3.67 and 2 at 3.73 Å)"}, "lowest_mixture_of_other_formulas": [{"formula": "BaIn4", "space_group": "I4/mmm", "share_of_atoms": 0.417, "formation_energy_eV_per_atom": -0.513, "structure_is_from": "the Materials Project"}, {"formula": "NiIn", "space_group": "P6/mmm", "share_of_atoms": 0.333, "formation_energy_eV_per_atom": -0.222, "structure_is_from": "the Materials Project"}, {"formula": "BaIn2", "space_group": "Imma", "share_of_atoms": 0.25, "formation_energy_eV_per_atom": -0.655, "structure_is_from": "the Materials Project"}], "energy_above_that_mixture_meV_per_atom": 66}, "notes_on_the_results": {"notes": ["Another structure of this formula, one built by analogy with a form of SrNiIn₄, in space group Cmcm, lies 1 meV per atom below the crystal, which counts as a tie, and its volume is about 2% smaller.", "No lower state came from starting with parallel or opposed spins."]}, "run_times": {"relaxation_and_ground_state": ["The learned potential PET-OMat, first guess at the structure, which DFT may not use (12 atoms): 13 s on 4 vCPUs (AMD EPYC).", "r²SCAN single point, 8 runs (12 atoms): from 19 s (108 k-points, light settings) to 69 s (108 k-points, spin-polarised, light settings) on 4 vCPUs (Intel Xeon), summing to 5.0 min.", "r²SCAN single point, 5 runs: from 7 s (12 atoms, 300 k-points) to 45 s (24 atoms, 64 k-points, spin-polarised, light settings) on 16 vCPUs, summing to 1.8 min.", "r²SCAN relaxation, 2 runs (12 atoms): 14 s (144 k-points, 6 steps) and 14 s (300 k-points, 5 steps) on 16 vCPUs.", "r²SCAN single point with band energies (12 atoms, 160 k-points, bands at 155 k-points): 10 s on 16 vCPUs (AMD EPYC).", "Together these used 60 vCPU-minutes."]}}